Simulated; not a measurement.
{"formula": "Ca2MgWO6", "space_group": "P2_1/c", "property": "point defect", "of": {"defect": "W on Mg's site"}, "method": {"name": "r²SCAN supercell at one k-point, searched from several starting structures in PBEsol, relaxed in VASP, given its energies by single points in our DFT code, corrected for its size, and set against HSE06's band edges", "program": "VASP 6.6.1 for the supercells' structures, with our DFT code for their energies, our DFT code for the band edges and the permittivity, and pydefect 0.10.1 for the correction", "known_error": "This sort of defect wasn't checked systematically, but donors' levels deeper than 0.1 eV were 0.4 eV from measured ones on average, and anion vacancies' 0.6 eV; formation energies were 0.5 eV off for Schottky and Frenkel pairs, nearly all in halides, and a like calculation of neutral oxygen vacancies was 0.8 eV off. All those tests but the oxygen vacancies' had VASP's energies for the supercells, and not our DFT code's. The cells weren't relaxed again in our DFT code, which would usually change the energies only slightly. A capture's relaxation and emission peak are more sensitive to that."}, "notes": ["Charges from +4 to −2 were calculated, in a supercell of 80 atoms whose images lie 10.8 Å apart. There, at one mean-value k-point, away from Γ, VASP relaxed 27 defect structures with PBEsol, and then, with r²SCAN, the best at each charge that the defect held. A relaxation stops, often at its first step in the second functional, once it is predicted to gain under 4 meV more in the first or 8 meV in the second, and that gain is counted. One that runs out of steps may have up to 50 meV left. The size correction (after Kumagai and Oba) uses a static permittivity of 18 to 21 by axis.", "The remaining notes are on the crystal's structure and ground state.", "In a wide-gap oxide of Ti, V, Nb, Ta, Mo or W, the gap in r²SCAN is typically 0 to 15% below the measured edge of absorption, by our tests."], "caution": "Some of these results are doubtful; see the notes after them.", "structure": {"cell": {"a": 5.402, "b": 5.556, "c": 9.396, "beta": 124.95}, "sites": [["Ca", "4e", 0.2362, 0.0509, 0.7478], ["Mg", "2a", 0, 0, 0], ["W", "2d", 0.5, 0, 0.5], ["O", "4e", 0.17, 0.1953, 0.4563], ["O", "4e", 0.2589, 0.7162, 0.4509], ["O", "4e", 0.3483, 0.0276, 0.2595]], "relaxed_in": "r²SCAN", "starting_structure": "a measured one from the Crystallography Open Database"}, "values": {"host_band_gap_eV": 4.85, "stable_charges": [4, 3, 2, 1, 0, -1, -2], "transition_levels": [{"charges": "+4/+3", "above_valence_band_eV": null, "below_conduction_band_eV": null}, {"charges": "+3/+2", "above_valence_band_eV": null, "below_conduction_band_eV": null}, {"charges": "+2/+1", "above_valence_band_eV": 3.9, "below_conduction_band_eV": 0.95}, {"charges": "+1/0", "above_valence_band_eV": 4.43, "below_conduction_band_eV": 0.42}, {"charges": "0/-1", "above_valence_band_eV": 4.6, "below_conduction_band_eV": 0.25}, {"charges": "-1/-2", "above_valence_band_eV": 4.74, "below_conduction_band_eV": 0.11}], "formation_energy_with_fermi_level_at_valence_band_top_eV": {"+4": null, "+3": -10.01, "+2": -6.2, "+1": -2.3, "0": 2.13, "-1": 6.74, "-2": 11.48}, "formation_energy_with_fermi_level_in_mid_gap_eV": null, "growth_for_these_energies": {"favours_the_defect": "most", "chemical_potentials_from_elements_at_0_K_eV": {"W": 0.0, "Mg": -2.65}, "in_equilibrium_with": ["elemental W", "solid CaWO₄ from the Materials Project", "solid Ca₃WO₆ from the Materials Project"]}, "opposite_growth": {"chemical_potentials_from_elements_at_0_K_eV": {"W": -7.9, "Mg": -4.85}, "in_equilibrium_with": ["O₂ gas at 1000 K and 1 bar", "solid MgO from the Materials Project", "solid Ca₃WO₆ from the Materials Project"], "adds_to_formation_energy_eV": 5.71}, "unpaired_electrons": {"+4": 0, "+3": 1, "+2": 2, "+1": 3, "0": 2, "-1": 1, "-2": 0}}, "ground_state": {"method": "r²SCAN", "program": "our DFT code", "energy_above_hull_meV_per_atom": 0, "magnetic_order": "none"}, "notes_on_the_results": {"notes": ["Aligned by the mean electrostatic potential, HSE06's valence-band top lies 0.74 eV below r²SCAN's, and its conduction-band bottom 0.39 eV above r²SCAN's, whose gap is 3.72 eV with the supercell's settings. These values leave out spin–orbit coupling, which narrows the ground state's gap by 0.08 eV. Unless it is said below, a deep level stays put while those edges move, so its depth changes by that edge's shift.", "The formation energies and levels are from single points in our DFT code with r²SCAN, at the same k-point, on the structures that VASP relaxed: the perfect cell's and the defect's at charges of +4, +3, +2, +1, 0, −1 and −2. The elements' energies are our DFT code's too, as the chemical potentials are. The structures, the spins, the orbitals that decide which states count and the relaxation that follows a capture are VASP's. So are r²SCAN's own gap and band edges above, and the energy by which the perfect crystal traps a carrier, which therefore compares only roughly with the energies here.", "At a charge of +4, it has 6 O at 1.93 Å, where Mg had 6 O at 2.07 Å. At a charge of +3, with one unpaired electron and 63% of the atoms' spin on one W, it has 6 O at 1.92 to 1.99 Å, where Mg had 6 O at 2.07 Å. At a charge of +2, with two unpaired electrons and 63% of the atoms' spin on one W, it has 6 O at 1.98 to 2.02 Å, where Mg had 6 O at 2.07 Å. At a charge of +1, with three unpaired electrons and 59% of the atoms' spin on one W, it has 6 O at 2.02 Å, where Mg had 6 O at 2.07 Å. At a charge of 0, with two unpaired electrons and 69% of the atoms' spin on one W, it has 6 O at 2.02 Å, where Mg had 6 O at 2.07 Å.", "Where W has a partly filled d or f shell, its levels are less sure, since r²SCAN misplaces such a shell. That near the conduction-band bottom, and at so high a charge, (−1/−2) may not lie in the gap at all, given the error of the correction for the cell's size.", "O₂ is taken as no richer than at 1000 K and 1 bar, and all else is at 0 K. With the Fermi level near enough to the valence-band top its energy is below zero, so it would form until it had pushed the Fermi level back.", "The level (0/−1) lies inside r²SCAN's own conduction band, and would leave the gap if it moved with that edge to HSE06's. The level (−1/−2) lies inside r²SCAN's own conduction band, and would leave the gap if it moved with that edge to HSE06's. By this method, the last electron at a charge of −1 and −2 is bound hardly more deeply, if at all, than one that traps itself in the perfect crystal, which gains 0.54 eV with its self-interaction avoided. So it may belong or pass to the host, and those charges may not be stable. The charges +3, +2, 0 and −1 are stable by 0.09 eV at most, which is within this method's error, so they may not all be stable. Its structure at a charge of −1 and −2 isn't described here, and may differ by bonds that are broken or made. Each charge's spin was chosen at a k-point that splits degenerate levels, and in PBEsol unless another came close there, so a higher one may be the true one. Only the nearest neighbours are listed, so longer bonds may be left out. In such a compound of W, HSE06's gap may be too wide as well as too narrow, and the levels' depths err with it. The edges' error also passes into the formation energies of charged states, and of those with a shallow or localised carrier.", "At one or more charges, the potentials at the distant atoms, on which the correction for the supercell's size is aligned, disagree among themselves. So that correction is unusually uncertain there, and the values that it's likeliest to spoil aren't given."]}, "run_times": {"this_property": ["Our DFT code, r²SCAN single point, 9 runs: from 10 s (20 atoms, 36 k-points) to 2.4 min (80 atoms, 1 k-point, spin-polarised, charged cell) on 4 vCPUs, summing to 13 min.", "Our DFT code, HSE06 single point with band energies (20 atoms, 24 k-points, bands at 4 k-points): 66 s on 16 vCPUs (AMD EPYC).", "Our DFT code, r²SCAN single point with band energies (20 atoms, 90 k-points, bands at 4 k-points): 12 s on 4 vCPUs (AMD EPYC).", "Our DFT code, r²SCAN DFPT Γ-point phonons, permittivity and Born charges with their ground state (20 atoms, 36 k-points, further k-points of its own for the field's response): 56 s on 16 vCPUs (AMD EPYC).", "pydefect, finite-size charge corrections, 29 runs: 2 to 5 s each on 4 vCPUs, summing to 92 s.", "Its runs, timed or not, include those on the perfect crystal, and any on an element, but not those behind its hull of competing phases."]}}